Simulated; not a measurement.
{"formula": "NiAl2O4", "space_group": "Cm", "property": "Bader charges", "method": {"name": "r²SCAN+U (U = 2.4 eV on Ni), with Bader's analysis of the density", "program": "our DFT code", "known_error": "In our tests on over 100 crystals, our DFT code's and VASP's mean charges of an element differed by 0.01 e in the median, and by about 0.3 e at most, in perchlorates, where our DFT code's match a calculation with all the electrons."}, "notes": ["Sites are numbered by element in the order of the structure's list, and are given only where an element's atoms differ by 0.05 e or more.", "A Bader charge is not an oxidation state: in a salt it's usually smaller, and in an alloy it also counts how the atoms share the space.", "Our own script averages the atoms' charges, and gives any maximum of the density on a bond between two like atoms of a non-metal or metalloid to those atoms.", "The remaining notes are on the crystal's structure and ground state.", "In our tests on oxides of divalent Mn or Ni, the gap in r²SCAN with a U was mostly too narrow, by up to 1.8 eV.", "r²SCAN+U can choose the wrong magnetic order, or give one to a crystal that really has none."], "caution": "The crystal's structure or ground state is in some doubt; see the notes after the results.", "structure": {"cell": {"a": 9.872, "b": 5.723, "c": 18.761, "beta": 99.86}, "sites": [["Ni", "2a", 0, 0, 0], ["Ni", "2a", 0.037, 0, 0.5935], ["Ni", "2a", 0.1226, 0, 0.8747], ["Ni", "2a", 0.247, 0, 0.7502], ["Ni", "2a", 0.5059, 0, 0.499], ["Ni", "2a", 0.6315, 0, 0.3749], ["Ni", "2a", 0.7541, 0, 0.2495], ["Ni", "2a", 0.877, 0, 0.1247], ["Al", "2a", 0.227, 0, 0.158], ["Al", "2a", 0.281, 0, 0.3403], ["Al", "2a", 0.3783, 0, 0.6217], ["Al", "2a", 0.4729, 0, 0.908], ["Al", "2a", 0.5268, 0, 0.0917], ["Al", "2a", 0.7256, 0, 0.6546], ["Al", "2a", 0.7729, 0, 0.8435], ["Al", "2a", 0.9817, 0, 0.4083], ["Al", "4b", 0.0041, 0.2502, 0.2497], ["Al", "4b", 0.2498, 0.25, 0.0002], ["Al", "4b", 0.2581, 0.2484, 0.4988], ["Al", "4b", 0.4981, 0.2521, 0.7507], ["O", "2a", 0.0518, 0, 0.6993], ["O", "2a", 0.0646, 0, 0.1916], ["O", "2a", 0.1951, 0, 0.0592], ["O", "2a", 0.2116, 0, 0.5567], ["O", "2a", 0.3126, 0, 0.4371], ["O", "2a", 0.3104, 0, 0.9416], ["O", "2a", 0.4439, 0, 0.3068], ["O", "2a", 0.4429, 0, 0.8087], ["O", "2a", 0.5551, 0, 0.6877], ["O", "2a", 0.5589, 0, 0.1897], ["O", "2a", 0.6888, 0, 0.0575], ["O", "2a", 0.7004, 0, 0.5579], ["O", "2a", 0.8047, 0, 0.9413], ["O", "2a", 0.8207, 0, 0.4432], ["O", "2a", 0.9315, 0, 0.8082], ["O", "2a", 0.9493, 0, 0.3093], ["O", "4b", 0.0736, 0.2527, 0.9411], ["O", "4b", 0.0819, 0.2468, 0.4413], ["O", "4b", 0.18, 0.2477, 0.3075], ["O", "4b", 0.1738, 0.2549, 0.8088], ["O", "4b", 0.3235, 0.239, 0.6862], ["O", "4b", 0.3279, 0.247, 0.191], ["O", "4b", 0.4256, 0.2302, 0.5613], ["O", "4b", 0.426, 0.2467, 0.058]], "relaxed_in": "r²SCAN+U (U = 2.4 eV on Ni)", "starting_structure": "a calculated one from the Materials Project"}, "values": {"mean_charges_e": {"Ni": 1.31, "Al": 2.58, "O": -1.61}, "charges_of_unlike_sites_e": {"O1": -1.54, "O2": -1.66, "O3": -1.66, "O4": -1.64, "O5": -1.66, "O6": -1.66, "O7": -1.66, "O8": -1.66, "O9": -1.73, "O10": -1.66, "O11": -1.66, "O12": -1.65, "O13": -1.66, "O14": -1.66, "O15": -1.66, "O16": -1.66, "O17": -1.57, "O18": -1.57, "O19": -1.57, "O20": -1.57, "O21": -1.65, "O22": -1.57, "O23": -1.53, "O24": -1.57}, "mean_basin_volumes_Å3": {"Ni": 8.3, "Al": 3.4, "O": 12.5}}, "ground_state": {"method": "r²SCAN+U", "program": "our DFT code", "energy_above_hull_meV_per_atom": 26, "magnetic_order": "antiferromagnetic"}, "notes_on_the_results": {"notes": ["The remaining notes are on the crystal's structure and ground state.", "The crystal lies 26 meV per atom above another structure of this formula, one from OQMD in space group P4_122."]}, "run_times": {"this_property": ["Our DFT code, r²SCAN+U single point with Bader charges (112 atoms, 49 k-points, spin-polarised): 25 min on 16 vCPUs (AMD EPYC)."]}}